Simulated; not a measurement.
{"formula": "Zr6CoSi2", "space_group": "P-62m", "property": "orbital make-up of the electronic states", "method": {"name": "r²SCAN, with Löwdin's projections of the states", "program": "our DFT code", "known_error": "In our tests on 61 crystals, our DFT code and VASP agreed within 0.05 eV on a centre and 1 point on a share nine times in ten, but another choice of orbitals often changes a share by 10 to 60% of itself, and typically moves a centre by 0.1 eV, or by 0.3 for an early metal's d and 0.7 for a metal's p."}, "notes": ["Our DFT code projects the states on free atoms' orbitals, made orthogonal by Löwdin's method, and our own script averages over energy, so counts and shares are approximate.", "A shell's centre is the mean energy of the middle 80% of its filled states, over all its element's atoms, and its marks are the means around their 10% and 90% points. Its count includes its share of the bonds, so a formally empty shell has one too.", "Energies are from the Fermi level, and states are counted down to −12 eV, or −17 for Zr 4d and Si 3p. A shell may have gaps between its marks, so its centre is a mean and needn't be a level. Weight in a distant band can pull a mark far out, and the centre too.", "Densities of states are of both spins, and are converged to about 5%, except beside narrow peaks and in dips. Those at the Fermi level are averaged over about 0.1 eV, so beside a steep edge they take in its tail.", "The rest of the states lies in shells that aren't named, such as most elements' outer s, or in no orbital, as between the atoms. Most metals' empty p shells aren't projected on, so their neighbours' counts and shares take in part of that weight.", "The remaining notes are on the crystal's structure and ground state.", "r²SCAN puts the magnetic metals Cr, Fe and Co too low in energy beside many of their compounds, so one that has been made can seem unstable, most of all where that element is among its competing phases."], "values": {"filled_shells": {"Zr 4d": {"electrons_per_atom": 3.1, "centre_eV": -1.62, "lower_mark_eV": -4.0, "upper_mark_eV": -0.2}, "Co 3d": {"electrons_per_atom": 7.9, "centre_eV": -1.99, "lower_mark_eV": -2.8, "upper_mark_eV": -0.8}, "Si 3p": {"electrons_per_atom": 3.0, "centre_eV": -2.57, "lower_mark_eV": -4.1, "upper_mark_eV": -0.9}}, "states_at_the_fermi_level_per_eV_per_atom": 1.18, "mean_states_per_eV_per_atom_in_ranges_from_the_fermi_level": {"−1.5 to 0 eV": 1.01, "−0.3 to 0 eV": 1.18, "0 to 0.3 eV": 0.88, "0 to 1.5 eV": 0.64}, "shares_at_the_fermi_level_percent": {"Zr 4d": 71, "Co 3d": 9, "Si 3p": 5, "the rest": 14}, "states_at_the_fermi_level_per_eV_per_atom_of_its_element": {"Zr 4d": 1.25, "Co 3d": 1.0, "Si 3p": 0.28}}, "structure": {"cell": {"a": 7.535, "c": 3.512}, "sites": [["Zr", "3f", 0.413, 0, 0], ["Zr", "3g", 0.7501, 0, 0.5], ["Co", "1a", 0, 0, 0], ["Si", "2d", "1/3", "2/3", 0.5]], "relaxed_in": "r²SCAN", "starting_structure": "a calculated one from the Alexandria database"}, "ground_state": {"method": "r²SCAN", "program": "our DFT code", "energy_above_hull_meV_per_atom": 75, "magnetic_order": "none"}, "notes_on_the_results": {"notes": ["Within 1.5 eV of the Fermi level the density of states, per eV and atom and averaged over about 0.1 eV, is highest (1.30) at −1.05 eV. It stays above half of that from −1.23 to +0.38 eV. Within 1.5 eV of the Fermi level it is lowest (0.35) at −1.30 eV."]}, "run_times": {"this_property": ["Our DFT code, r²SCAN single point with density of states (9 atoms, 360 k-points, 1,900-point k-mesh for the density of states): 21 s on 16 vCPUs (AMD EPYC)."]}}